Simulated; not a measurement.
{"formula": "Bi2CuF12", "space_group": "P-1", "property": "lattice thermal conductivity", "of": {"temperature_K": 300}, "method": {"name": "the phonons' Boltzmann equation with three-phonon, four-phonon and isotope scattering but none by spins, and wave-like tunnelling between branches, on forces from r²SCAN+rVV10", "program": "The DFT code, phono3py 4.13 and FourPhonon 1.3, with our own scripts for the force constants", "known_error": "Our test against measurement left out runs that failed such a check."}, "notes": ["The crystal is taken as perfectly ordered, and any mixing of its elements on one kind of site, as in a solid solution, would usually lower the conductivity, and greatly if their masses differ widely.", "The forces are those of the ferromagnetic state that was calculated, at 0 K. Heat that the spins carry is left out, and so is their scattering of phonons. That scattering would lower the lattice's part, above all where the spins are disordered. In our test at 300 K, MnF₂, MnO and MnTe, and NiO and Fe₂O₃ with a U, came out at 0.7 to 1.4 times their measured conductivities, but Cr₂O₃ at 3.4 times.", "Wavevectors q are in the reciprocal axes of the conventional cell.", "The vibrations are calculated without spin–orbit coupling, which can shift them with such heavy atoms.", "The remaining notes are on the crystal's structure and ground state.", "Without a U, the gap in r²SCAN+rVV10 of a compound with moments on an open d shell can be several times too narrow.", "r²SCAN+rVV10 can choose the wrong magnetic order, or give one to a crystal that really has none."], "caution": "Some of these results are doubtful; see the notes after them.", "structure": {"cell": {"a": 4.984, "b": 5.402, "c": 8.594, "alpha": 75.24, "beta": 88.64, "gamma": 63.22}, "sites": [["Bi", "2i", 0.2174, 0.5189, 0.7236], ["Cu", "1a", 0, 0, 0], ["F", "2i", 0.1875, 0.2459, 0.9407], ["F", "2i", 0.183, 0.2491, 0.6174], ["F", "2i", 0.2208, 0.2427, 0.2804], ["F", "2i", 0.2576, 0.7512, 0.8755], ["F", "2i", 0.3017, 0.7588, 0.535], ["F", "2i", 0.3368, 0.7305, 0.2023]], "relaxed_in": "r²SCAN+rVV10", "starting_structure": "a guess, made by putting other elements into another crystal's structure, and relaxing or resizing it with learned potentials"}, "values": {"conductivity_W_per_m_K": null}, "ground_state": {"method": "r²SCAN+rVV10", "program": "dft", "energy_above_hull_meV_per_atom": 13, "magnetic_order": "ferromagnetic", "kind_of_order_is_decided_in_this_method": false}, "notes_on_the_results": {"notes": ["The conductivity isn't settled, since much of the heat would pass by tunnelling between modes, which this method overestimates in a crystal of weakly bound layers, chains or molecules.", "The solution itself came to 1.42 W/(m K), as a mean over directions. That and the figures below may be far off, and count as no values. The force constants were fitted to the forces in 142 randomly displaced supercells, with Born charges found by perturbation theory with PBEsol+U, on the crystal as relaxed in that, with a U of 7 eV on Cu.", "By direction, the solution came to 1.42 W/(m K) along a, 1.87 along b and 1.20 along c, and its principal values are 1.09, 1.29 and 1.88. The lowest lies 19° from the normal to a and b. The lowest isn't settled, since much of it is tunnelling between modes, which this method overestimates across weakly bound layers or chains.", "The heat capacity is 2.65 MJ/(m³ K). In displacements as large as classical thermal motion's, the cubic forces are 20% of the harmonic ones. The strongest bonds set that figure, which says little of a loosely held atom. Over all the modes, most of which carry little heat, the phonons' widths are on average 4.4% of their frequencies. Four-phonon collisions make 13% of the scattering of those that carry the heat.", "Half of the heat is carried by phonons below 37 cm⁻¹, and nine tenths below 149, in a spectrum that reaches 608 and whose widest gap runs from 525 to 570. Half is carried by free paths of over 9.8 nm, in modes that hold 1.2% of the heat capacity. Half is carried by phonons that are faster than 1.7 km/s, and half by those that live longer than 5.4 ps. These medians follow whichever modes still carry the heat, so more scattering can raise them.", "By frequency, in steps of 25 cm⁻¹ from zero, the shares of the heat are 28, 40, 15, 2, 3, 2, 3, 2 and 2%, with 4% above 225. By branch, counted from the lowest at each wavevector, the first 6 carry 26, 27, 23, 3, 3 and 3%, and the other 39 together 16%.", "These are the 8 modes with the largest shares of the heat on this mesh of 495 wavevectors, each with its number of equivalent wavevectors, its frequency, speed and lifetime, and their joint share: branch 3 at q = (0, 1/9, 0), ×2, 27 cm⁻¹, 3.4 km/s, 20 ps, 3.0%; branch 3 at q = (1/11, 1/9, 0), ×2, 24 cm⁻¹, 3.0 km/s, 14 ps, 1.8%; branch 1 at q = (1/11, 1/9, 0), ×2, 14 cm⁻¹, 1.9 km/s, 33 ps, 1.7%; branch 2 at q = (1/11, 1/9, 0), ×2, 17 cm⁻¹, 2.2 km/s, 24 ps, 1.6%; branch 3 at q = (1/11, 0, 0), ×2, 19 cm⁻¹, 2.8 km/s, 16 ps, 1.6%; branch 2 at q = (0, 1/9, 0), ×2, 14 cm⁻¹, 2.1 km/s, 24 ps, 1.4%; branch 2 at q = (1/11, 0, 0), ×2, 11 cm⁻¹, 1.7 km/s, 35 ps, 1.2%; branch 1 at q = (0, 0, 1/5), ×2, 14 cm⁻¹, 1.9 km/s, 22 ps, 1.2%. The modes nearest Γ also stand for the longer waves that the mesh misses, so their shares, and those of the lowest frequencies, depend on the mesh.", "It would be 15% higher without four-phonon scattering, the same with one isotope of each element, and 1% lower by relaxation times, which treat every collision as resisting the flow. Tunnelling between modes gives 22% of it, or 0.31 W/(m K), which is left out of the shares of the heat above. Our own correction for the longest sound waves, which phono3py's mesh samples poorly, gives 10% of the conductivity. In grains of 100 nm, whose walls scatter every phonon, it is 1.25 W/(m K), or 88% as much. That includes 0.31 W/(m K) of tunnelling, which was calculated again with the walls' scattering added to the modes' widths. Of the heat in those grains, tunnelling aside, half is carried below 40 cm⁻¹ and nine tenths below 161, and the lowest three branches carry 72%. Tunnelling isn't calculated again for the mean values without four-phonon scattering and with one isotope of each element, but is held at 0.31 W/(m K).", "By the fitted force constants, the lowest optical mode at Γ is 60 cm⁻¹, with 69% of its kinetic energy on Bi and 31% on F; and the lowest mode of the waves that double the cell, at q = (0, 0, 1/2), is 27 cm⁻¹, with 62% of its kinetic energy on Bi, 28% on F and 11% on Cu. Under 40 cm⁻¹ the fit can be off by tens of cm⁻¹, and can hide a weak instability. A mode can be low because its atoms are heavy, so these shares needn't show which atom is held most loosely.", "At 300 K its phonons are strongly damped. Heat then also shifts their frequencies, which is left out, and can change the value by a third or more.", "A separate calculation of its harmonic spectrum, by frozen waves, found no imaginary mode at its own wavevectors.", "The remaining notes are on the crystal's structure and ground state.", "The magnetic order is undecided, since the lowest states are too close to rank with confidence."]}, "run_times": {"this_property": ["Drawing of randomly displaced supercells: 4 s on 4 vCPUs (Intel Xeon).", "r²SCAN+rVV10 single point, 146 runs (spin-polarised): from 14 s (45 atoms, 2×2×2 k-mesh) to 97 s (75 atoms, 18 k-points) on 16 vCPUs (Intel Xeon), summing to 82 min.", "PBEsol+U single point, 4 runs (15 atoms, spin-polarised): from 13 s (24 k-points, light settings) to 27 s (60 k-points) on 4 vCPUs (Intel Xeon), summing to 70 s.", "PBEsol+U search for the lowest filling of the orbitals, 2 runs (15 atoms, 18 k-points, spin-polarised, light settings): 18 to 56 s each on 4 vCPUs (Intel Xeon).", "PBEsol+U relaxation, 3 runs (15 atoms, spin-polarised): from 8 s (48 k-points, 2 steps) to 24 s (60 k-points, 10 steps) on 16 vCPUs (Intel Xeon), summing to 52 s.", "PBEsol+U single point with band energies, 2 runs (15 atoms, 196 k-points, spin-polarised): 15 s (bands at 14 k-points) and 23 s (bands at 132 k-points) on 16 vCPUs (Intel Xeon).", "PBEsol+U DFPT permittivity and Born charges with their ground state (15 atoms, 80 k-points, further k-points of its own for the field's response, spin-polarised): 84 s on 16 vCPUs (Intel Xeon).", "phono3py and FourPhonon, phonon Boltzmann transport with three-phonon scattering and randomly sampled four-phonon processes, after a fit of force constants to given forces (15 atoms, 495 three-phonon q-points): 8.1 min on 16 vCPUs (AMD EPYC).", "Together these used 25 vCPU-hours."]}}